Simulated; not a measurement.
{"formula": "Ge4Se3S", "space_group": "P-1", "property": "a dopant's or impurity's charge states, levels and formation energy", "of": {"defect": "interstitial N"}, "series": ["Guests between the atoms in Ge4Se3S (P-1)", "N between the atoms in different crystals"], "results": {"r²SCAN+rVV10": {"method": {"name": "r²SCAN+rVV10 supercell at one k-point, searched from several starting structures in PBEsol, corrected for its size, and set against HSE06's band edges, with the energies of the states that are stable or nearly so from a larger supercell of 144 atoms at four k-points", "program": "VASP 6.6.1 for the supercells and the alignment of the band edges, and our DFT code for the host's permittivities, gap in HSE06 and competing phases, with our own scripts for the search, the relaxations and the size correction", "known_error": "As it's run here, against 10 measured levels of interstitials (all in Si or Ge), this method was 0.08 eV off on average, or 7% of the gap (18% at worst), where guessing mid-gap is 27% off. Any that it didn't find in the gap (2) count as at its edge. That passed our mark. The tests of the method as it's run here weren't blind: the calculation, and our rules for which values count, were refined after results on those cases had been seen, though nothing was fitted to them. Formation energies were checked only for 8 interstitial 3d metals in Si, and were 0.43 eV (16%) from measured ones on average, and mostly too low.", "formation_energies": "They are VASP's, all raised by 0.07 eV, which is our DFT code's difference from it on single points at a charge of −1, each with its own elements. That is because VASP's PAW files here are lighter."}, "values": {"host_band_gap_in_HSE06_eV": 1.46, "stable_charges": [-1, -3], "further_charges_may_be_stable": true, "transition_levels": [{"charges": "-1/-3", "above_valence_band_eV": 1.2, "below_conduction_band_eV": 0.26}], "formation_energy_with_fermi_level_at_valence_band_top_eV": {"-1": 3.46, "-3": 5.86}, "formation_energy_with_fermi_level_in_mid_gap_eV": 2.73, "growth_for_these_energies": {"favours_the_defect": "most", "chemical_potentials_from_elements_at_0_K_eV": {"N": -1.03}, "in_equilibrium_with": ["N₂ gas at 1000 K and 1 bar"]}}, "bader_charges": {"method": "Bader's partition of r²SCAN+rVV10's density in our DFT code, on VASP's structures and spins, in units of e. They are usually much smaller than formal charges.", "by_the_cell's_charge": {"−1": {"guest": -1.59, "nearest_neighbours": [{"element": "Ge", "count": 3, "mean_charge": 1.07, "in_the_perfect_crystal": 0.7}]}, "−3": {"guest": -1.6, "nearest_neighbours": [{"element": "Ge", "count": 3, "mean_charge": 0.95, "in_the_perfect_crystal": 0.74}]}}}, "second_code": {"method": "Our DFT code repeated the stable states in r²SCAN+rVV10 as single points on VASP's structures and spins, with its own PAW files and its own energies of the elements. It then searched each for a lower electronic state, with the spin free and the atoms held. The structures, the band edges, any change in a larger supercell and any hydrogen-like estimate are taken from the first calculation, so those aren't checked.", "formation_energy_from_the_elements_in_mid_gap": {"VASP_eV": 1.63, "dft_eV": 1.7, "difference_as_percent": 4.1}, "search_by_charge": {"−1": "It found no state more than 0.05 eV lower.", "−3": "It found no state more than 0.05 eV lower."}}}, "HSE06": {"method": {"name": "HSE06 supercell at one k-point, with the atoms relaxed from where r²SCAN+rVV10 left them after a search in PBEsol, and corrected for its size, with r²SCAN+rVV10's changes of energy in a larger supercell of 144 atoms at four k-points", "program": "Our DFT code, after the semilocal runs in VASP 6.6.1, with our own scripts for the search, the relaxations and the size correction", "known_error": "As it's run here, against 9 measured levels of interstitials (all in Si or Ge), this method was 0.13 eV off on average, or 12% of the gap (28% at worst), where guessing mid-gap is 26% off. Any that it didn't find in the gap (2) count as at its edge. That missed our pass mark, since it lacked over a fifth of the levels. It gave no value for 1 more. The tests of the method as it's run here weren't blind: the calculation, and our rules for which values count, were refined after results on those cases had been seen, though nothing was fitted to them."}, "values": {"host_band_gap_eV": 1.46, "stable_charges": null, "transition_levels": [{"charges": "0/-1", "above_valence_band_eV": null, "below_conduction_band_eV": null}, {"charges": "-1/-3", "above_valence_band_eV": null, "below_conduction_band_eV": null}]}}, "DD-RSH-CAM": {"method": {"name": "DD-RSH-CAM supercell at one k-point, with the atoms relaxed from where r²SCAN+rVV10 left them after a search in PBEsol, and corrected for its size, with r²SCAN+rVV10's changes of energy in a larger supercell of 144 atoms at four k-points", "program": "Our DFT code, after the semilocal runs in VASP 6.6.1, with our own scripts for the search, the relaxations and the size correction", "known_error": "As it's run here, against 9 measured levels of interstitials (all in Si or Ge), this method was 0.23 eV off on average, or 20% of the gap (54% at worst), and mostly too high, where guessing mid-gap is 26% off. Any that it didn't find in the gap (2) count as at its edge. That missed our pass mark, since it lacked over a fifth of the levels. It gave no value for 1 more. The tests of the method as it's run here weren't blind: the calculation, and our rules for which values count, were refined after results on those cases had been seen, though nothing was fitted to them."}, "values": {"host_band_gap_eV": 1.41, "stable_charges": null, "transition_levels": [{"charges": "0/-1", "above_valence_band_eV": null, "below_conduction_band_eV": null}, {"charges": "-1/-3", "above_valence_band_eV": null, "below_conduction_band_eV": null}]}}}, "agreement": "This defect has settled charges or levels only in r²SCAN+rVV10, so no other functional confirms them.", "formation_energy_from_the_elements_in_mid_gap": {"about": "The guest comes from its element at 0 K, and any atom that it replaces returns to its own, so no compound limits their chemical potentials. The Fermi level is in the middle of HSE06's gap, and each method has its own lowest charge there. The elements have r²SCAN's structures and magnetic orders in each method, but for weak moments and moves worth under 0.05 eV, and any change that r²SCAN found in a larger supercell is added in each. Unless it's noted otherwise, the r²SCAN and rev-vdW-DF2 values are VASP's, shifted by our DFT code's difference from it on single points in r²SCAN. The HSE06 value comes from the same code and supercells as its levels, with no dispersion forces. The rev-vdW-DF2 value comes from single points in VASP on r²SCAN's structures and spins, at each charge within 0.5 eV of the lowest in r²SCAN. HSE06's and rev-vdW-DF2's formation energies haven't been checked against measurements.", "r²SCAN+rVV10": {"program": "VASP, shifted towards our DFT code", "charge": -1, "energy_eV": 1.7}, "HSE06": {"no_value": "It isn't settled in this method."}, "rev-vdW-DF2": {"program": "VASP, shifted towards our DFT code", "charge": -1, "energy_eV": 2.06}, "agreement": {"on_the_sign": "they agree", "spread_eV": 0.36, "spread_as_percent_of_the_mean_size": 19}}, "explaining_quantities": {"about": "These are for the first supercell, and the charges that came out stable, except those whose energy is only an estimate. Each functional relaxes from the last one's structure, and stops once it's predicted to gain under 8 meV more (16 in r²SCAN, after its first step), so distances may be a few hundredths of an Å off its own minimum, or still the last one's. One k-point can split bonds that should be equal, by as much as 6% for a soft centre in a narrow gap, and so a splitting of that size doesn't show a real distortion. A guest's move off its site may be false too. Orbitals are Kohn–Sham ones at the supercell's one k-point, which misses the band edges, and count from that functional's own valence-band top with no correction for the cell's charge, so they aren't transition levels. The nearest atoms needn't all be bonded.", "host_band_edges_on_r²SCAN+rVV10's_structure_with_the_mean_potentials_aligned": {"r²SCAN+rVV10": {"valence_band_top_eV": 0.0, "conduction_band_bottom_eV": 1.1}, "HSE06": {"valence_band_top_eV": -0.16, "conduction_band_bottom_eV": 1.3}}, "host_static_permittivity_in_r²SCAN_principal_values": [17.0, 17.6, 21.9], "r²SCAN+rVV10": {"moments_and_shares": "within VASP's atomic spheres", "by_charge": {"-1": {"nearest_atoms_Å": {"Ge": [1.79, 1.9, 1.9], "Se": [2.97]}, "largest_move_of_a_host_atom_Å": 1.0, "the_cell's_moment_μB": 0, "highest_filled_orbital": {"eV": -0.15, "percent_on_the_guest": 1}, "lowest_empty_orbital": {"eV": 1.23, "percent_on_the_guest": 0}}, "-3": {"nearest_atoms_Å": {"Ge": [1.85, 1.88, 1.9], "S": [2.96]}, "largest_move_of_a_host_atom_Å": 1.02, "the_cell's_moment_μB": 0, "highest_filled_orbital": {"eV": 0.13, "percent_on_the_guest": 3}, "lowest_empty_orbital": {"eV": 1.35, "percent_on_the_guest": 0}}}}, "HSE06": {"moments_and_shares": "Hirshfeld's and Voronoi's, in our DFT code", "by_charge": {"-1": {"is_settled": false, "nearest_atoms_Å": {"Ge": [1.78, 1.89, 1.89], "Se": [2.96]}, "largest_move_of_a_host_atom_Å": 1.0, "the_cell's_moment_μB": 0, "highest_filled_orbital": {"eV": -0.14, "percent_on_the_guest": 1}, "lowest_empty_orbital": {"eV": 1.61, "percent_on_the_guest": 0}}, "-3": {"is_settled": false, "nearest_atoms_Å": {"Ge": [1.84, 1.87, 1.89], "S": [2.94]}, "largest_move_of_a_host_atom_Å": 1.02, "the_cell's_moment_μB": 0, "highest_filled_orbital": {"eV": 0.1, "percent_on_the_guest": 3}, "lowest_empty_orbital": {"eV": 1.72, "percent_on_the_guest": 0}}}}, "DD-RSH-CAM": {"moments_and_shares": "Hirshfeld's and Voronoi's, in our DFT code", "by_charge": {"-1": {"is_settled": false, "nearest_atoms_Å": {"Ge": [1.78, 1.89, 1.89], "Se": [2.97]}, "largest_move_of_a_host_atom_Å": 1.0, "the_cell's_moment_μB": 0, "highest_filled_orbital": {"eV": -0.13, "percent_on_the_guest": 1}, "lowest_empty_orbital": {"eV": 1.57, "percent_on_the_guest": 0}}, "-3": {"is_settled": false, "nearest_atoms_Å": {"Ge": [1.84, 1.87, 1.89], "S": [2.95]}, "largest_move_of_a_host_atom_Å": 1.02, "the_cell's_moment_μB": 0, "highest_filled_orbital": {"eV": 0.13, "percent_on_the_guest": 3}, "lowest_empty_orbital": {"eV": 1.68, "percent_on_the_guest": 0}}}}}, "structure": {"host": {"relaxed_in": "r²SCAN+rVV10", "relaxed_by": "our DFT code", "cell": {"a": 5.879, "b": 5.879, "c": 11.485, "alpha": 101.76, "beta": 102.22, "gamma": 100.71}, "sites": [["Ge", "2i", 0.1277, 0.246, 0.1248], ["Ge", "2i", 0.2418, 0.616, 0.6208], ["Ge", "2i", 0.2437, 0.8702, 0.3798], ["Ge", "2i", 0.3627, 0.2547, 0.8678], ["Se", "2i", 0.2075, 0.697, 0.1512], ["Se", "2i", 0.2975, 0.8064, 0.8498], ["Se", "2i", 0.3033, 0.2989, 0.3545], ["S", "2i", 0.1889, 0.2112, 0.6502]], "starting_structure": "an ordered model of a disordered alloy, made by putting other elements into a structure from the Materials Project or the Crystallography Open Database and relaxing it with the learned potential PET-OMat"}, "defect_in_r²SCAN+rVV10": {"supercell_vectors_Å": [[-11.759, 0.017, -0.021], [3.539, -2.952, -10.849], [-3.71, -11.548, 0.007]], "the_16_nearest_atoms_from_the_guest_by_charge_Å": {"-1": [["Ge", 0.9, -0.75, -1.36], ["Ge", 0.67, 1.47, 1.0], ["Ge", -1.4, -0.92, 0.91], ["Se", -1.72, 1.41, 1.96], ["Se", -2.96, -0.01, -1.21], ["Se", -0.53, 2.93, -1.2], ["Se", 1.88, -1.58, 2.26], ["Se", 3.16, -0.11, -1.33], ["Se", 0.66, -3.1, -1.37], ["Se", 0.08, -0.07, -3.52], ["Ge", 2.87, 2.4, -0.99], ["Ge", -1.85, -3.26, -1.02], ["Ge", -3.07, 2.55, -0.96], ["Ge", 0.05, 2.51, -3.69], ["Ge", -2.5, -0.56, -3.77], ["Se", 1.31, 1.33, 4.28]], "-3": [["Ge", 0.83, -0.85, 1.42], ["Ge", 0.6, 1.54, -0.9], ["Ge", -1.38, -0.82, -1.02], ["S", -1.67, 1.47, -1.95], ["Se", -3.01, 0.07, 1.06], ["S", -0.67, 3.05, 1.06], ["Se", 1.9, -1.55, -2.28], ["Se", 3.18, 0.02, 1.07], ["Se", -0.13, 0.4, 3.45], ["S", 0.65, -3.5, 0.7], ["Ge", -1.72, -3.44, 0.5], ["Ge", 3.07, 2.51, 0.76], ["Ge", -3.07, 2.61, 0.69], ["Ge", -2.5, -0.31, 3.6], ["Ge", 0.93, -3.16, 3.08], ["Ge", -0.2, 2.87, 3.5]]}}}, "notes": {"on all the methods": ["Charges from −1 to −3 were calculated, in a supercell of 64 atoms whose images lie 11.8 Å apart. There, at one mean-value k-point, away from Γ, VASP relaxed 97 defect structures with PBEsol, and then, with r²SCAN+rVV10, the best at each charge that the defect held. A relaxation stops, often at its first step in the second functional, once it is predicted to gain under 4 meV more in the first or 8 meV in the second (16 after its first step), and that gain is counted. One that runs out of steps may have up to 50 meV left. The size correction (after Kumagai and Oba) uses a static permittivity of 17 to 22 by axis. Of the structures in PBEsol, 48 began from random places, at charges of −1 and −3, and 22 of these came to no usable end. An earlier best structure at each such charge was also relaxed further in PBEsol, towards a tolerance of 0.2 meV. Where PBEsol left other forms near the best there, the lowest few were relaxed in r²SCAN+rVV10 too. Last, two in PBEsol began from the best structure of a nearby charge. That stage, with its finds carried to nearby charges, lowered the first supercell's own state by 0.20 eV at −1. Since the first supercell's size can decide between close structures, three more of them, at a charge of −1, were relaxed in r²SCAN+rVV10 in a larger one too. No clearly lower state came of that.", "Only its likeliest places and some random ones were calculated, so a lower one may have been missed.", "A guest that takes a host atom's site, and leaves that atom between the others, can count as this defect too, but the search often misses such forms. The values aren't compared with those of the two as separate defects, which may cost less.", "Only the nearest neighbours are listed, so longer bonds may be left out.", "Every value leaves out spin–orbit coupling, which in r²SCAN+rVV10 hardly changes the host's gap.", "The host was relaxed with its symmetry kept. On a coarser k-mesh that both codes took, VASP's gap with the supercell's PAW files differs from our DFT code's in HSE06 by −0.006 eV (−0.4%), and in DD-RSH-CAM by +0.026 eV (+1.8%).", "DD-RSH-CAM's share of exact exchange comes from the electronic permittivity in r²SCAN, and wasn't made self-consistent. Fitted to the screening in the random-phase approximation on r²SCAN's bands, its inverse range is 1.24 Å⁻¹.", "The search can still miss a lower structure. In 91 settled defects of a random sample, twelve further random starting structures at each charge that they held lowered the least energy at some Fermi level by over 0.1 eV in 11, in r²SCAN's first supercell. The median of those falls was 0.4 eV (17% of the gap), and the largest 1.9 eV. Counting unstable charges too, 27 of 424 states fell by over 0.1 eV. This record's search had one more round than was tested there, and how often that still misses a structure wasn't measured.", "At a charge of −1, the search's last stage replaced its earlier state, for a gain of under 0.5 eV. That earlier state could still be the lower in a larger supercell or a hybrid.", "To scale any error here, 0.1 eV is 6.9% of this crystal's gap in HSE06. The tests and other runs of ours that the methods' notes cite mostly used earlier builds of the programs."], "on r²SCAN+rVV10": ["Aligned by the mean electrostatic potential, HSE06's valence-band top lies 0.16 eV below r²SCAN+rVV10's, and its conduction-band bottom 0.19 eV above r²SCAN+rVV10's, whose gap is 1.10 eV with the supercell's settings. Unless it is said below, a deep level stays put while those edges move, so its depth changes by that edge's shift.", "With r²SCAN+rVV10, VASP also relaxed the states that are stable or nearly so in a larger supercell, of 144 atoms whose images lie 15.6 Å apart, and corrected them likewise. That changed their energies by +0.28 eV at −1 and −0.07 eV at −3. In that cell they and the perfect crystal were last relaxed with four k-points in place of one, which by itself changed their energies by up to 0.05 eV. The results include those changes, while the structures are the first cell's. Any other charge takes the change of the nearest one that was repeated. Counting from the valence-band top, the first cell alone gave (0/−1) shallow, about 0.042 eV from the valence-band top by a hydrogen-like model; (−1/−3) unsettled at 1.37 eV. Not all of that is settled. A still larger cell might move the formation energy by up to as much again, either way.", "The level (−1/−3) is where those two charges cross, but the charge −2 may be stable between them, since no state was found that holds its hole, but with a calculated band mass of 1.1 free-electron masses that would be bound too tightly for a hydrogen-like model. The charge of −1 may not be stable at all, since the state at a charge of −2 may lie lower.", "At a charge of −3, it has 3 Ge at 1.85 to 1.90 Å, and 3 Ge atoms have moved 0.9 to 1.0 Å off their sites. At a charge of −1, it has 3 Ge at 1.79 to 1.90 Å, and 3 Ge atoms have moved 0.8 to 1.0 Å off their sites.", "From its element at 0 K, whatever else that would form, it costs 1.03 eV less.", "No run was made at a positive charge, since the search stops where PBEsol shows no level of the defect's own for more holes, so such a state isn't ruled out.", "These further numbers aren't settled. With a calculated band mass of 1.1 free-electron masses, a hydrogen-like model would bind the hole at a charge of −2 by roughly 0.38 eV, though it doesn't hold for so tight an orbit.", "No charge more positive than −1 was calculated. The defect may rearrange again to take more carriers, so which of those are stable isn't known.", "These numbers aren't settled, and are only for information. With the Fermi level at the valence-band top, the formation energy came out at 3.41 eV at a charge of 0. Counted from the valence-band top, the runs put the level (0/−1) at 0.04 eV.", "N₂ is taken as no richer than at 1000 K and 1 bar, and all else is at 0 K.", "The chemical potentials rest on energies at 0 K in r²SCAN+rVV10, by our DFT code, of the elements, the host and any competing phases, each relaxed within its symmetry and searched for lower magnetic states in small cells. Those phases were picked from lists of known and predicted crystals by earlier calculations and learned potentials' estimates, so one may have been missed. Unmeasured cells that seem to be only the host with a little of the guest weren't counted."], "on HSE06": ["Our DFT code then relaxed the perfect cell and two of the defect's structures in HSE06, on the same lattice but without dispersion forces. The perfect cell's atoms moved by up to 0.02 Å, which gained 0.02 eV, and the defect's structures were given the same moves beforehand. The valence-band top and the gap of 1.47 eV are HSE06's by our DFT code for the crystal's own cell, whose atoms were relaxed likewise, but on a k-mesh and with its symmetry kept. That widened the gap by 0.01 eV.", "The study in r²SCAN has these doubts. No charge more positive than −1 was calculated. The defect may rearrange again to take more carriers, so which of those are stable isn't known. The hybrid started only from its structures, so a level beside a charge of 0 isn't settled here either.", "At each structure's end our DFT code searched for a lower electronic state, with the net spin free. The atoms were held in that search, so it can miss a state that is lower only once they have moved. For the states that count it found none more than 0.03 eV lower.", "With r²SCAN+rVV10, VASP also relaxed the states that are stable or nearly so in a larger supercell, of 144 atoms whose images lie 15.6 Å apart, and corrected them likewise. That changed their energies by +0.28 eV at −1 and −0.07 eV at −3. In that cell they and the perfect crystal were last relaxed with four k-points in place of one, which by itself changed their energies by up to 0.05 eV. HSE06 wasn't run in that cell, and its energies at those charges are given the same changes. Any other charge takes the change of the nearest one that was repeated.", "As the Fermi level rises through the gap, the defect's charge seems to go from 0 to −1, then −3. (0/−1) is shallow: no supercell had that charge, and a hydrogen-like model with a calculated band mass of 1.1 free-electron masses binds it by roughly 0.042 eV. (−1/−3) isn't settled: at a charge of −2, no state was found that holds its hole, but with a calculated band mass of 1.1 free-electron masses that would be bound too tightly for a hydrogen-like model. Whatever that state's energy, the charges −1 and −3 cross 1.30 eV above the valence-band top and 0.17 eV below the conduction-band bottom. The charge of −1 may not be stable at all, since the state at a charge of −2 may lie lower. No positive state was found to be stable in the gap.", "Counting from the valence-band top, the study from r²SCAN+rVV10's energies, in HSE06's gap of 1.46 eV on r²SCAN's structure, has (0/−1) shallow, about 0.042 eV from the valence-band top by a hydrogen-like model; (−1/−3) unsettled at 1.20 eV. Not all of that study's levels are settled.", "At a charge of −3, it has 3 Ge at 1.84 to 1.89 Å, and 3 Ge atoms have moved 0.9 to 1.0 Å off their sites. At a charge of −1, it has 3 Ge at 1.78 to 1.89 Å, and 3 Ge atoms have moved 0.8 to 1.0 Å off their sites.", "The defect's own relaxation in HSE06 gained 0.04 eV at −1 and 0.04 eV at −3.", "No run was made at a charge of 0, so a deeper state there isn't ruled out. No run was made at a positive charge, since the search stops where PBEsol shows no level of the defect's own for more holes, so such a state isn't ruled out."], "on DD-RSH-CAM": ["Our DFT code then relaxed the perfect cell and two of the defect's structures in DD-RSH-CAM, on the same lattice but without dispersion forces. The perfect cell's atoms moved by up to 0.02 Å, which gained 0.01 eV, and the defect's structures were given the same moves beforehand. The valence-band top and the gap of 1.41 eV are DD-RSH-CAM's by our DFT code for the crystal's own cell, whose atoms were relaxed likewise, but on a k-mesh and with its symmetry kept. That hardly changed the gap. DD-RSH-CAM's share of exact exchange falls from 100% at short range to 8% at long range, which is the inverse of the crystal's electronic permittivity, and is half way between at 0.4 Å.", "The study in r²SCAN has these doubts. No charge more positive than −1 was calculated. The defect may rearrange again to take more carriers, so which of those are stable isn't known. The hybrid started only from its structures, so a level beside a charge of 0 isn't settled here either.", "At each structure's end our DFT code searched for a lower electronic state, with the net spin free. The atoms were held in that search, so it can miss a state that is lower only once they have moved. For the states that count it found none more than 0.03 eV lower.", "With r²SCAN+rVV10, VASP also relaxed the states that are stable or nearly so in a larger supercell, of 144 atoms whose images lie 15.6 Å apart, and corrected them likewise. That changed their energies by +0.28 eV at −1 and −0.07 eV at −3. In that cell they and the perfect crystal were last relaxed with four k-points in place of one, which by itself changed their energies by up to 0.05 eV. DD-RSH-CAM wasn't run in that cell, and its energies at those charges are given the same changes. Any other charge takes the change of the nearest one that was repeated.", "As the Fermi level rises through the gap, the defect's charge seems to go from 0 to −1, then −3. (0/−1) is shallow: no supercell had that charge, and a hydrogen-like model with a calculated band mass of 1.1 free-electron masses binds it by roughly 0.042 eV. (−1/−3) isn't settled: at a charge of −2, no state was found that holds its hole, but with a calculated band mass of 1.1 free-electron masses that would be bound too tightly for a hydrogen-like model. Whatever that state's energy, the charges −1 and −3 cross 1.30 eV above the valence-band top and 0.11 eV below the conduction-band bottom. The charge of −1 may not be stable at all, since the state at a charge of −2 may lie lower. No positive state was found to be stable in the gap.", "Counting from the valence-band top, the study from r²SCAN+rVV10's energies, in HSE06's gap of 1.5 eV, has (0/−1) shallow, about 0.042 eV from the valence-band top by a hydrogen-like model; (−1/−3) unsettled at 1.20 eV. Not all of that study's levels are settled.", "At a charge of −3, it has 3 Ge at 1.84 to 1.89 Å, and 3 Ge atoms have moved 0.9 to 1.0 Å off their sites. At a charge of −1, it has 3 Ge at 1.78 to 1.89 Å, and 3 Ge atoms have moved 0.8 to 1.0 Å off their sites.", "The defect's own relaxation in DD-RSH-CAM gained 0.03 eV at −1 and 0.04 eV at −3.", "No run was made at a charge of 0, so a deeper state there isn't ruled out. No run was made at a positive charge, since the search stops where PBEsol shows no level of the defect's own for more holes, so such a state isn't ruled out."]}, "run_times": ["HSE06 single point, with a search for lower states, in our DFT code (64 atoms): 572 s on 8 vCPUs (AMD EPYC).", "HSE06 relaxation, with a search for lower states, in our DFT code, 3 runs (64 to 65 atoms): 1,327 to 2,153 s each on 8 vCPUs (Intel Xeon).", "HSE06 band edges of the host in our DFT code, 2 runs (16 atoms): 36 to 104 s each on 16 vCPUs (AMD EPYC, Intel Xeon).", "HSE06 relaxation of the host's own cell in our DFT code (16 atoms): 236 s on 8 vCPUs (Intel Xeon).", "DD-RSH-CAM single point, with a search for lower states, in our DFT code (64 atoms): 1,963 s on 8 vCPUs (Intel Xeon).", "DD-RSH-CAM relaxation, with a search for lower states, in our DFT code, 3 runs (64 to 65 atoms): 1,018 to 2,988 s each on 8 vCPUs (AMD EPYC, Intel Xeon).", "DD-RSH-CAM band edges of the host in our DFT code, 2 runs (16 atoms): 76 to 142 s each on 16 vCPUs (AMD EPYC, Intel Xeon).", "DD-RSH-CAM relaxation of the host's own cell in our DFT code (16 atoms): 495 s on 8 vCPUs (Intel Xeon).", "HSE06 single point of a reference in our DFT code (2 atoms): 8 s on 8 vCPUs (AMD EPYC).", "r²SCAN+rVV10 single point, with a search for lower states, in our DFT code, 3 runs (64 to 65 atoms): 67 to 80 s each on 8 vCPUs (AMD EPYC).", "r²SCAN+rVV10 single point of a reference in our DFT code (2 atoms): 3 s on 8 vCPUs (AMD EPYC)."]}